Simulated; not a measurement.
{"formula": "MgMn3Ru3P4", "space_group": "P-6m2", "property": "electric field gradients and quadrupole couplings", "method": {"name": "r²SCAN", "program": "dft", "known_error": "In our tests on 74 crystals, none a known magnet or with a U, 83 quadrupole couplings lay typically 10% from the measured ones, but small ones can be far off, and in four salts with nearly degenerate d orbitals Fe's Mössbauer splittings were mostly 1.6 to 3 times too large."}, "notes": ["The gradients are for atoms at rest. Vzz is the tensor's principal value of largest size. A coupling is the size of eQVzz/h, for the isotope's tabulated quadrupole moment Q (Stone, IAEA, INDC(NDS)-0833, 2021). A site's number counts its element's sites in the structure's order.", "The gradients are those of the magnetic state, whose order, uneven filling of the orbitals or slight distortion can give a site a gradient or an asymmetry that the structure's symmetry forbids. Where it makes a site's atoms differ, the largest is given. An NQR line leaves out the hyperfine field of that order, which would split it.", "The remaining notes are on the crystal's structure and ground state.", "r²SCAN can give a metal moments that are too large, or that the real one lacks, and can choose the wrong order."], "caution": "Some of these results are doubtful; see the notes after them.", "values": {"sites": {"Mg": {"Vzz_1e21_V_per_m2": 0.48, "asymmetry": 0.0, "isotope": "25Mg", "quadrupole_coupling_size_MHz": 2.32, "highest_NQR_line_MHz": 0.695}, "Mn": {"Vzz_1e21_V_per_m2": -3.78, "asymmetry": 0.72, "Vzz_axis": "at right angles to c (towards a neighbouring P)", "isotope": "55Mn", "quadrupole_coupling_size_MHz": 30.2, "highest_NQR_line_MHz": 8.35}, "Ru": {"Vzz_1e21_V_per_m2": -7.09, "asymmetry": 0.96, "isotope": "101Ru", "quadrupole_coupling_size_MHz": 78.9, "highest_NQR_line_MHz": 21.0}, "P1": {"Vzz_1e21_V_per_m2": -2.83, "asymmetry": 0.0}, "P2": {"Vzz_1e21_V_per_m2": -2.22, "asymmetry": 0.4}}}, "structure": {"cell": {"a": 7.162, "c": 3.35}, "sites": [["Mg", "1a", 0, 0, 0], ["Mn", "3j", 0.5428, 0.4572, 0], ["Ru", "3k", 0.1986, 0.8014, 0.5], ["P", "1c", "1/3", "2/3", 0], ["P", "3k", 0.8237, 0.1763, 0.5]], "relaxed_in": "r²SCAN", "starting_structure": "a calculated one from the Open Quantum Materials Database"}, "ground_state": {"method": "r²SCAN", "program": "dft", "energy_above_hull_meV_per_atom": 21, "magnetic_order": "antiferromagnetic"}, "notes_on_the_results": {"notes": ["By Löwdin's projections, Mn's d orbitals hold 5.74 electrons, and dxy + dx²−y² − (dxz + dyz)/2 − dz² is −0.19, with z along the axis of Vzz. These counts move charge from anions to cations, so they compare only between sites with like neighbours, and to about 0.03 electron. A positive imbalance makes Vzz more positive, but uneven p orbitals, which aren't counted, often outweigh it.", "At Mg, Ru, P1 and P2, a coarser mesh of k-points may change the gradient by up to a quarter, or by 0.04 × 10²¹ V/m² where it is small.", "Where the asymmetry is near 1, Vzz's sign and axis say little."]}, "run_times": {"this_property": ["r²SCAN single point with electric field gradients, 2 runs (22 atoms, spin-polarised): 34 s (392 k-points) and 66 s (810 k-points) on 16 vCPUs (AMD EPYC).", "r²SCAN single point (22 atoms, 392 k-points, spin-polarised): 50 s on 16 vCPUs (AMD EPYC).", "Together these used 40 vCPU-minutes."]}}